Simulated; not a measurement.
{"what": "The passage of one In atom through monolayer 1H-MoS₂ with two S vacancies, one in each face and as close as they can be.", "series": ["Metals through monolayer 1H-MoS₂ with two S vacancies, one in each face and as close as they can be (the metal changes)", "In through monolayer 1H-MoS₂ with two S vacancies, one in each face and as close as they can be, under biaxial tension (the strain changes)", "In through openings in monolayer 1H-MoS₂ (the opening changes)", "In through sheets with two chalcogen vacancies, one in each face and as close as they can be (the sheet changes)"], "method": "Plane-wave PAW DFT in our DFT code, with a smooth cutoff about 450 eV, Gaussian smearing of 0.01 eV, a dipole correction and a search for lower electronic states at each minimum and top. Structures, and every value that names no other method, are from r²SCAN+rVV10 on Γ alone, at its own lattice constant. The values of HSE06+rVV10, rev-vdW-DF2, RPBE are single points at those structures, and not their own minima or saddles. HSE06's rVV10 has our DFT code's own fitted damping. RPBE has no dispersion. Each value under energies includes the change that r²SCAN+rVV10 gave on a Γ-centred 3×3 k-mesh. The periodic cell is neutral, with one guest, and the sheet free-standing, with no substrate, metal film or field. Energies are static, with no zero-point or thermal terms, and with collinear spin and no spin–orbit coupling.", "search": "The learned potential PET-MAD-S 1.6 proposed the structures: it dropped the atom on up to ten spots of each face (or of one, where they're alike) and put it at 16 random places in the sheet, all within 2.4 Å of the defect's middle, and relaxed 10 ways through, of which 1 had its minima relaxed in DFT. The minima and tops given here were then relaxed in r²SCAN+rVV10, with every atom free and the cell fixed, the tops by a climbing elastic band. The atom was also dropped into the widest channel in r²SCAN+rVV10 itself. The path is the lowest over all those hops, which may be joined through copies by symmetry. Hops that looked far lower than the highest weren't climbed. No path was tried on which the atom stays behind in place of one of the sheet's, so a lower route may exist.", "lab_check": "The barriers are unchecked, as we found no measured one for a metal's passage through a known opening. Against related measurements, mostly on supported sheets or bulk crystals, r²SCAN+rVV10 missed two of our marks. Taking a top under the free atom's energy plus 0.3 eV as passable, it gave 4 of 5 reported outcomes (3 of them inferred with DFT's help), but not the only one that was blocked, Au at bilayer silica. For K on graphene it gave a binding 46% (0.46 eV) stronger, and a height just over 7% lower, than those on graphite, against marks of 25% and 7%. It met our marks on 6 bond lengths in graphene's holes (1.2% off on average; 4 are EXAFS fits of N-doped carbon powders) and on adatoms' sites and magnetism (5 of 6 right, but not Co's site).", "known_errors": "The search can miss a lower path or minimum. A second one, with other random starts and twice the effort, moved 5 of 58 random cases' barriers by over 0.1 eV: one down by 0.4 eV (53%), and four up by 8 to 14%. Another learned potential led DFT to a barrier over 0.1 eV lower in 2 of 27 (by 4 to 5%), and to such a deeper minimum in 1 of 28 (by 7% of its binding). Cells about twice as large moved 10 barriers by 0.05 eV on average (1.5% of their mean, but 45% of the smallest), and their binding energies by up to 7%, though the cases that depend most on the k-mesh weren't among them. In 4 cases VASP, on the same structures, differed by up to 0.02 eV in the barrier (at most 8%) and up to 0.13 eV in the binding energy (29% of that one).", "definitions": "A minimum counts if the guest has pulled none of the sheet's atoms from its place and lies within 3.2 Å of the defect's axis, or else only where no other was found. A landing is the lowest such one that an atom dropped from that side relaxed into, which can lie within the sheet, or at which the proposed paths stopped at over 2.1 Å from the middle on that side, if the way from there has the same top. A barrier is the path's top over that landing, so it leaves out the energy to get away again afterwards. The binding energy is the free atom's and the empty sheet's, less that of the deepest minimum that counts, which needn't lie on the path. A height is over the sheet's middle plane, as that lies about the atom. The solid metal is tetragonal In.", "empty_sheet": {"cell": "Mo27S52", "unstrained_lattice_constant_A": 3.172, "faces_are_alike": true, "widest_straight_channel_radius_to_the_nuclei_A": 1.73, "cell_moment_muB": {"r²SCAN+rVV10": 0.0, "HSE06+rVV10": 0.0, "rev-vdW-DF2": 0.0, "RPBE": 0.0}, "highest_filled_and_lowest_empty_level_from_the_upper_vacuum_eV": {"r²SCAN+rVV10": [-6.07, -4.88], "HSE06+rVV10": [-6.38, -4.7]}, "about": "This is the lowest form that was found from starts near the plain cut. One whose atoms have hopped to other sites could be lower.", "largest_move_as_the_opening_relaxed_A": 0.18}, "free_atom_moment_muB": {"r²SCAN+rVV10": 1.0, "HSE06+rVV10": 1.0, "rev-vdW-DF2": 1.0, "RPBE": 1.0}, "energies": {"barrier_from_above_eV": {"r²SCAN+rVV10": 4.25, "HSE06+rVV10": 3.5, "rev-vdW-DF2": 4.47, "RPBE": 4.92}, "binding_energy_eV": {"r²SCAN+rVV10": 2.56, "HSE06+rVV10": 2.78, "rev-vdW-DF2": 2.4, "RPBE": 1.75}, "top_over_the_free_atom_eV": {"r²SCAN+rVV10": 1.69, "HSE06+rVV10": 0.72, "rev-vdW-DF2": 2.07, "RPBE": 3.17}, "deepest_minimum_over_the_solid_metal_eV": {"r²SCAN+rVV10": 0.08}, "top_over_the_solid_metal_eV": {"r²SCAN+rVV10": 4.33}, "deepest_minimum_over_an_adatom_on_the_perfect_sheet_eV": {"r²SCAN+rVV10": -1.16, "HSE06+rVV10": -1.3, "rev-vdW-DF2": -1.13, "RPBE": -1.08}, "top_over_an_adatom_on_the_perfect_sheet_eV": {"r²SCAN+rVV10": 3.09, "HSE06+rVV10": 2.21, "rev-vdW-DF2": 3.34, "RPBE": 3.84}}, "agreement": {"barrier_from_above": "The 4 functionals span 1.42 eV (33% of r²SCAN+rVV10's value), and agree on the sign.", "binding_energy": "The 4 functionals span 1.03 eV (40% of r²SCAN+rVV10's value), and agree on the sign.", "top_over_the_free_atom": "The 4 functionals span 2.45 eV (145% of r²SCAN+rVV10's value), and agree on the sign."}, "rates": {"about": "log₁₀ of the passages a second of an atom at the upper landing, by Arrhenius's law with an assumed, and not calculated, attempt frequency of 10¹³ per second. It leaves out getting away on the far side, and the atom's leaving by easier ways.", "at_100_C": {"r²SCAN+rVV10": -44.4, "HSE06+rVV10": -34.3, "rev-vdW-DF2": -47.4, "RPBE": -53.4, "spread_in_decades": 19.2}, "at_400_C": {"r²SCAN+rVV10": -18.8, "HSE06+rVV10": -13.2, "rev-vdW-DF2": -20.5, "RPBE": -23.8, "spread_in_decades": 10.6}}, "landing_from_above": {"height_A": 2.96, "nearest_neighbours_A": {"S": [3.33, 3.34, 3.37, 3.38], "Mo": [3.38, 3.41, 3.42]}, "guest_hirshfeld_moment_muB": 0.0, "guest_bader_charge_e": 0.56, "largest_move_of_a_sheet_atom_A": 0.09, "cell_moment_muB": {"r²SCAN+rVV10": 1.0, "HSE06+rVV10": 1.0, "rev-vdW-DF2": 1.0, "RPBE": 1.0}, "highest_filled_and_lowest_empty_level_from_the_upper_vacuum_eV": {"r²SCAN+rVV10": [-5.18, -4.6], "HSE06+rVV10": [-5.57, -4.41]}}, "top_of_the_path": {"height_A": 0.0, "nearest_neighbours_A": {"Mo": [2.54, 2.54, 2.62]}, "guest_hirshfeld_moment_muB": 0.09, "guest_bader_charge_e": 0.23, "sheet_bonds_made": ["Mo–S from 4.14 to 2.53 Å", "Mo–S from 4.14 to 2.53 Å"], "largest_move_of_a_sheet_atom_A": 1.67, "cell_moment_muB": {"r²SCAN+rVV10": 1.0, "HSE06+rVV10": 1.0, "rev-vdW-DF2": 1.0, "RPBE": 1.0}, "highest_filled_and_lowest_empty_level_from_the_upper_vacuum_eV": {"r²SCAN+rVV10": [-5.54, -4.99], "HSE06+rVV10": [-5.89, -4.87]}, "energy_of_bending_the_sheet_alone_eV": 5.11}, "path": {"about": "From above to below, in r²SCAN+rVV10, without the finer mesh. Energies count from the landing from above, and the images' include the smearing's entropy.", "steps": [{"minimum_eV": 0.0, "height_A": 2.96, "nearest_neighbours_A": {"S": [3.33, 3.34, 3.37, 3.38], "Mo": [3.38, 3.41, 3.42]}}, {"hop": "climbed", "top_eV": 4.23, "images_height_A": [2.96, 2.41, 1.94, 1.13, 0.0, -1.18, -2.18, -2.56, -2.96], "images_eV": [0.0, 1.06, 3.54, 3.97, 4.23, 3.96, 3.48, 1.63, 0.0], "images_cell_moment_muB": [1.0, 1.0, 3.0, 1.0, 1.0, 1.0, 1.0, 1.0, 1.0]}, {"minimum_eV": 0.0, "height_A": -2.96, "nearest_neighbours_A": {"S": [3.33, 3.34, 3.37, 3.38], "Mo": [3.38, 3.41, 3.42]}}], "crosses_this_far_from_the_axis_A": 0.8}, "structures": {"about": "Cartesian positions in Å, from r²SCAN+rVV10, of the guest and of 24 of the sheet's atoms about its way.", "cell": [[14.276, 8.242, 0.0], [-14.276, 8.242, 0.0], [0.0, 0.0, 17.0]], "empty": ["Mo 3.12 -1.80 0.00", "Mo 1.43 0.82 0.00", "S 3.05 0.02 1.55", "S 3.05 0.02 -1.55", "Mo 4.71 0.92 0.00", "Mo -1.43 0.82 0.00", "Mo -3.15 3.62 0.00", "S -1.54 2.63 1.55", "S -1.54 2.63 -1.55", "Mo 0.00 3.60 0.00", "S 1.54 2.63 1.55", "S 1.54 2.63 -1.55", "Mo 3.15 3.62 0.00", "S 4.75 2.74 1.55", "Mo -1.56 -4.54 0.00", "Mo -3.12 -1.80 0.00", "S -1.51 -2.65 1.55", "S -1.51 -2.65 -1.55", "Mo 1.56 -4.54 0.00", "Mo 0.00 -1.65 0.00", "S 1.51 -2.65 1.55", "S 1.51 -2.65 -1.55", "S -3.05 0.02 1.55", "S -3.05 0.02 -1.55"], "landing_from_above": ["In 0.04 -0.01 2.96", "Mo 3.12 -1.80 0.00", "Mo 1.43 0.91 -0.02", "S 3.04 0.03 1.54", "S 3.06 0.02 -1.55", "Mo 4.71 0.93 0.00", "Mo -1.39 0.80 0.00", "Mo -3.14 3.61 0.01", "S -1.52 2.64 1.55", "S -1.52 2.63 -1.55", "Mo 0.01 3.63 0.00", "S 1.56 2.68 1.56", "S 1.56 2.69 -1.57", "Mo 3.16 3.65 0.00", "S 4.75 2.75 1.55", "Mo -1.58 -4.56 0.00", "Mo -3.14 -1.83 0.00", "S -1.54 -2.69 1.56", "S -1.55 -2.69 -1.57", "Mo 1.55 -4.55 0.00", "Mo -0.07 -1.69 -0.02", "S 1.50 -2.65 1.53", "S 1.51 -2.66 -1.55", "S -3.04 0.00 1.55", "S -3.04 0.00 -1.55"], "top_of_the_path": ["In 0.78 0.23 0.00", "Mo 3.11 -1.92 0.00", "Mo 2.83 1.74 0.00", "S 3.26 -0.06 1.57", "S 3.26 -0.06 -1.57", "Mo 5.04 0.65 0.00", "Mo -1.78 0.82 0.00", "Mo -3.15 3.61 0.00", "S -1.55 2.66 1.55", "S -1.55 2.66 -1.55", "Mo -0.02 3.71 0.00", "S 1.63 3.04 1.61", "S 1.63 3.04 -1.61", "Mo 3.13 4.15 0.00", "S 4.63 2.69 1.49", "Mo -1.70 -4.63 0.00", "Mo -3.21 -1.88 0.00", "S -1.70 -2.83 1.62", "S -1.70 -2.83 -1.62", "Mo 1.55 -4.60 0.00", "Mo -0.18 -2.11 0.00", "S 1.52 -2.79 1.58", "S 1.52 -2.79 -1.58", "S -3.21 -0.08 1.61", "S -3.21 -0.08 -1.61"]}, "run_times": ["relaxation with r²SCAN+rVV10 in our DFT code (3 atoms): 6 s on 8 vCPUs (AMD EPYC).", "starting structures, relaxed by the learned potential PET-MAD-S 1.6 (79 atoms): 47 s on 4 vCPUs (AMD EPYC).", "r²SCAN+rVV10 relaxations in our DFT code, with searches for lower electronic states, 18 runs (79 to 80 atoms): 88 to 326 s each on 16 vCPUs (AMD EPYC, Intel Xeon).", "a search for resting places and paths, by the learned potential PET-MAD-S 1.6 (80 atoms): 885 s on 8 vCPUs (AMD EPYC).", "r²SCAN+rVV10 climbing elastic band in our DFT code, with a search for lower electronic states at its top (80 atoms): 2,119 s on 16 vCPUs (AMD EPYC).", "single points in our DFT code, with searches for lower electronic states, by r²SCAN+rVV10, rev-vdW-DF2, RPBE, 4 runs (1 to 80 atoms): 237 to 980 s each on 16 vCPUs (AMD EPYC, Intel Xeon).", "HSE06+rVV10 single point in our DFT code, started from r²SCAN+rVV10's, with searches for lower electronic states, 2 runs (80 atoms): 33 to 36 s each on one H200.", "single points in our DFT code, with searches for lower electronic states, by r²SCAN+rVV10 (79 atoms): 381 s on 16 vCPUs (Intel Xeon).", "HSE06+rVV10 single point in our DFT code, started from r²SCAN+rVV10's, with searches for lower electronic states, 2 runs (1 to 79 atoms): 30 to 34 s each on one H100.", "r²SCAN+rVV10 relaxation of the solid metal in our DFT code (1 atoms): 17 s on 8 vCPUs (AMD EPYC)."]}